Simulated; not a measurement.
{"formula": "VNi3Pt12", "space_group": "P4/mmm", "property": "orbital make-up of the electronic states", "method": {"name": "r²SCAN, with Löwdin's projections of the states", "program": "our DFT code", "known_error": "In our tests on 61 crystals, our DFT code and VASP agreed within 0.05 eV on a centre and 1 point on a share nine times in ten, but another choice of orbitals often changes a share by 10 to 60% of itself, and typically moves a centre by 0.1 eV, or by 0.3 for an early metal's d and 0.7 for a metal's p."}, "notes": ["Our DFT code projects the states on free atoms' orbitals, made orthogonal by Löwdin's method, and our own script averages over energy, so counts and shares are approximate.", "A shell's centre is the mean energy of the middle 80% of its filled states, over all its element's atoms, and its marks are the means around their 10% and 90% points. Its count includes its share of the bonds, so a formally empty shell has one too.", "Energies are from the Fermi level, and states are counted down to −12 eV, or −17 for V 3d. A shell may have gaps between its marks, so its centre is a mean and needn't be a level. Weight in a distant band can pull a mark far out, and the centre too.", "Densities of states are of both spins, and are converged to about 5%, except beside narrow peaks and in dips. Those at the Fermi level are averaged over about 0.1 eV, so beside a steep edge they take in its tail.", "The rest of the states lies in shells that aren't named, such as most elements' outer s, or in no orbital, as between the atoms. Most metals' empty p shells aren't projected on, so their neighbours' counts and shares take in part of that weight.", "These states are calculated without spin–orbit coupling, which would split Pt 5d.", "The remaining notes are on the crystal's structure and ground state.", "r²SCAN can give a metal moments that are too large, or that the real one lacks, and can choose the wrong order."], "values": {"filled_shells": {"V 3d": {"electrons_per_atom": 3.8, "centre_eV": -2.42, "lower_mark_eV": -5.9, "upper_mark_eV": -0.3}, "Ni 3d": {"electrons_per_atom": 8.7, "centre_eV": -1.92, "lower_mark_eV": -4.1, "upper_mark_eV": -0.5}, "Pt 5d": {"electrons_per_atom": 8.9, "centre_eV": -3.73, "lower_mark_eV": -6.3, "upper_mark_eV": -1.0}}, "states_at_the_fermi_level_per_eV_per_atom": 1.16, "mean_states_per_eV_per_atom_in_ranges_from_the_fermi_level": {"−1.5 to 0 eV": 1.28, "−0.3 to 0 eV": 1.16, "0 to 0.3 eV": 1.14, "0 to 1.5 eV": 0.68}, "shares_at_the_fermi_level_percent": {"Pt 5d": 62, "Ni 3d": 26, "V 3d": 7, "the rest": 6}, "states_at_the_fermi_level_per_eV_per_atom_of_its_element": {"V 3d": 1.33, "Ni 3d": 1.58, "Pt 5d": 0.95}}, "structure": {"cell": {"a": 3.864, "c": 15.42}, "sites": [["V", "1a", 0, 0, 0], ["Ni", "1b", 0, 0, 0.5], ["Ni", "2g", 0, 0, 0.2523], ["Pt", "1c", 0.5, 0.5, 0], ["Pt", "1d", 0.5, 0.5, 0.5], ["Pt", "2h", 0.5, 0.5, 0.2507], ["Pt", "4i", 0, 0.5, 0.125], ["Pt", "4i", 0, 0.5, 0.3758]], "relaxed_in": "r²SCAN", "starting_structure": "a calculated one from the Alexandria database"}, "ground_state": {"method": "r²SCAN", "program": "our DFT code", "energy_above_hull_meV_per_atom": 15, "magnetic_order": "antiferromagnetic"}, "notes_on_the_results": {"notes": ["Within 1.5 eV of the Fermi level the density of states, per eV and atom and averaged over about 0.1 eV, is highest (1.52) at −0.85 eV. Within 1.5 eV of the Fermi level it is lowest (0.31) at the upper end of that range."]}, "run_times": {"this_property": ["Our DFT code, r²SCAN single point with density of states (32 atoms, 147 k-points, 720-point k-mesh for the density of states, spin-polarised): 2.1 min on 16 vCPUs (AMD EPYC)."]}}